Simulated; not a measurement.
{"formula": "CoNiPt2", "space_group": "Cmmm", "property": "relaxed structure and formation energy", "method": {"name": "r²SCAN", "program": "our DFT code", "known_error": "On magnetic metals in our tests, it missed measured formation enthalpies by 0.08 eV per atom and volumes by 2% on average. Its competing phases and elements may have used any of our builds. Put on one zero, their energies agreed within 0.13 meV per atom in nine of ten, but about one magnetic run in fifty ended in another state."}, "notes": ["A learned potential took the relaxation's first steps, and DFT finished it. No distortion of lower symmetry was looked for, except any that an order of spins or orbitals brings, so the crystal may be unstable against one.", "The values with spin–orbit coupling rest on a further run, with no atom moved and the spins started along c. All the others leave it out. In our tests on six compounds, our DFT code and VASP differed by 0.01 eV per atom on average in the coupling's effect on the formation energy.", "The hull is built from a list of measured and predicted phases of these elements, in the same method. Most of those were relaxed by a learned potential and then loosely by DFT, which in a few left the potential's cell as it was.", "In our tests the cohesive energies of 22 transition metals missed by 0.4 eV per atom on average, and a compound carries its elements' errors in proportion.", "The states at the Fermi level are averaged over about 0.1 eV.", "The formation energy is relative to ferromagnetic fcc Co (lower in r²SCAN than its usual form), ferromagnetic fcc Ni and fcc Pt.", "r²SCAN puts the magnetic metals Cr, Fe and Co too low in energy beside many of their compounds, so one that has been made can seem unstable, most of all where that element is among its competing phases. In our tests, the formation energies of CoSb, Co₂P, Zr₂Co, HfCo₂, FeGe, FeSi and Cr₃Si lay about 0.1 to 0.2 eV per atom above measured ones, but those of Pt's alloys with Cr or Fe (CrPt₃, FePt, FePt₃ and Fe₃Pt) lay about as far below.", "r²SCAN can give a metal moments that are too large, or that the real one lacks, and can choose the wrong order."], "structure": {"cell": {"a": 5.422, "b": 7.242, "c": 2.709}, "sites": [["Co", "2a", 0, 0, 0], ["Ni", "2b", 0.5, 0, 0], ["Pt", "4f", 0.25, 0.25, 0.5]], "relaxed_in": "r²SCAN", "before_relaxation": {"source": "a calculated one from the Alexandria database", "space_group": "Cmmm", "cell": {"a": 5.44, "b": 7.34, "c": 2.709}, "sites": [["Co", "2a", 0, 0, 0], ["Ni", "2b", 0.5, 0, 0], ["Pt", "4f", 0.25, 0.25, 0.5]]}}, "values": {"formation_energy_eV_per_atom": -0.137, "energy_above_hull_meV_per_atom": 3, "cohesive_energy_eV_per_atom": 5.32, "band_gap_eV": 0.0, "states_at_fermi_level_per_eV_per_atom": 0.7, "unenhanced_sommerfeld_coefficient_mJ_per_K2_per_mol_of_atoms": 1.65, "density_g_per_cm3": 15.85, "volume_Å3_per_atom": 13.3, "magnetic_order": "ferromagnetic", "kind_of_order_is_decided_in_this_method": true, "net_moment_μB_per_formula_unit": 3.82, "formation_energy_with_spin_orbit_eV_per_atom": -0.127, "band_gap_with_spin_orbit_eV": 0.0, "states_at_fermi_level_with_spin_orbit_per_eV_per_atom": 0.73, "dimensions_of_bonding": 3, "is_polar": false, "nearest_neighbours_Å": {"Co–Pt": 2.64, "Ni–Pt": 2.64}, "neighbours": {"Co": "8 Pt at 2.64 Å, 2 Co at 2.71 Å and 2 Ni at 2.71 Å [cuboctahedron]", "Ni": "8 Pt at 2.64 Å, 2 Ni at 2.71 Å and 2 Co at 2.71 Å [cuboctahedron]", "Pt": "4 Co at 2.64 Å, 4 Ni at 2.64 Å and 4 Pt at 2.71 Å [cuboctahedron]"}, "lowest_mixture_of_other_formulas": [{"formula": "Co2Ni3Pt5", "space_group": "C2/m", "share_of_atoms": 0.714, "formation_energy_eV_per_atom": -0.14, "structure_is_from": "Alexandria"}, {"formula": "Co3NiPt4", "space_group": "I4/mmm", "share_of_atoms": 0.286, "formation_energy_eV_per_atom": -0.14, "structure_is_from": "Alexandria"}], "energy_above_that_mixture_meV_per_atom": 3}, "repeats": [{"of": "relaxation and ground state", "report": ["VASP relaxed CoNiPt₂ again in r²SCAN, from our DFT code's structure but with its own starting spins, with VASP's own PAW files and energies of the elements. Our DFT code's values are in brackets.", "It has space group Cmmm, with a = 5.420 Å (5.422 Å), b = 7.247 Å (7.242 Å), c = 2.709 Å (2.709 Å).", "Formation energy: −0.138 eV per atom (−0.137).", "Volume: 13.30 Å³ per atom (13.30).", "Gap: 0.00 eV (0.00).", "Net moment: 3.84 μB per formula unit (3.82).", "Largest site moment: 2.21 μB (2.21).", "Magnetism: ferromagnetic, with a net moment of 3.84 μB per formula unit (μ₀M = 0.841 T). The moments within atomic spheres, whose radii are about 0.4 of each atom's shortest bond and so grow with it, are Co 2.21, Ni 1.02, Pt 0.41 μB.", "This is the lowest state found from 13 collinear starts. On the structure relaxed from parallel spins, rougher runs with fewer k-points give the states these energies in meV per Co or Ni atom, by the share of pairs that are opposed: parallel, 0; none of Co–Co at 2.70 Å, none of Co–Ni at 2.71 Å and all at 3.62 Å, +37; all of Co–Co at 2.70 Å, all of Co–Ni at 2.71 Å and all at 3.62 Å, +62. With each relaxed and with the full k-points, the best other state lies 34 meV per Co or Ni atom higher. The list leaves out further states, from +66 up."], "run_times": {"this_calculation": ["The learned potential PET-OMat, finite-difference Hessian to precondition DFT's relaxation, 5 runs: from 6 s (4 atoms) to 14 s (8 atoms) on 4 vCPUs, summing to 51 s."]}}], "notes_on_the_results": {"notes": ["Another structure of this formula, one from the Materials Project in space group P4/mmm, lies 4 meV per atom above the crystal, which counts as a tie, and has nearly the same volume."]}, "run_times": {"relaxation_and_ground_state": ["The learned potential PET-OMat, first guess at the structure, which DFT may not use (4 atoms): 8 s on 4 vCPUs (AMD EPYC).", "Our DFT code, r²SCAN single point, 13 runs: from 10 s (4 atoms, 225 k-points, spin-polarised) to 39 s (8 atoms, 432 k-points, spin-polarised, light settings) on 4 vCPUs (Intel Xeon), summing to 5.7 min.", "Our DFT code, r²SCAN single point, 5 runs (spin-polarised): from 13 s (8 atoms, 480 k-points, light settings) to 35 s (8 atoms, 432 k-points, light settings) on 16 vCPUs (Intel Xeon), summing to 2.1 min.", "Our DFT code, r²SCAN relaxation, 5 runs (spin-polarised): from 15 s (4 atoms, 704 k-points, 5 steps) to 52 s (8 atoms, 10×10×10 k-mesh, 5 steps) on 16 vCPUs (Intel Xeon), summing to 2.5 min.", "Our DFT code, r²SCAN single point with band energies (4 atoms, 4,000 k-points, bands at 611 k-points, spin-polarised): 36 s on 16 vCPUs (Intel Xeon).", "Our DFT code, r²SCAN single point with density of states (4 atoms, 2,662 k-points, spin-polarised): 44 s on 16 vCPUs (Intel Xeon).", "Our DFT code, r²SCAN+SOC single point with density of states (4 atoms, 2,662 k-points): 70 s on 16 vCPUs (Intel Xeon).", "Together these used 2.3 vCPU-hours."]}}